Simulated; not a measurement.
{"formula": "LaY2ScS6", "space_group": "R3", "property": "band gap under pressure", "method": {"name": "r²SCAN+rVV10, from cells of slightly less and more volume with the shape and atoms relaxed, at 0 K", "program": "dft", "known_error": "In our tests of r²SCAN on nine mostly stiff crystals without moments, the gap's dE/d ln V was on average 1.0 eV from the measured one and its dE/dP 7 meV per GPa, though a soft crystal's error per GPa can be many times that."}, "notes": ["The remaining notes are on the crystal's structure and ground state.", "The gap in r²SCAN+rVV10 is typically 20 to 30% too narrow, by our tests."], "caution": "Some of these results are doubtful; see the notes after them.", "structure": {"cell": {"a": 6.886, "c": 18.287}, "sites": [["La", "3a", 0, 0, 0], ["Y", "3a", 0, 0, 0.2064], ["Y", "3a", 0, 0, 0.7155], ["Sc", "3a", 0, 0, 0.5141], ["S", "9b", 0.0107, 0.362, 0.7784], ["S", "9b", 0.0606, 0.6923, 0.2758]], "relaxed_in": "r²SCAN+rVV10", "starting_structure": "a calculated one from the Alexandria database"}, "values": {"gap_slope_with_pressure_meV_per_GPa": -7.6, "gap_slope_with_log_volume_eV": 0.54, "least_direct_gap_slope_with_log_volume_eV": -0.08, "hydrostatic_bulk_modulus_GPa": 71.3}, "ground_state": {"method": "r²SCAN+rVV10", "program": "dft", "energy_above_hull_meV_per_atom": 95, "band_gap_eV": 2.63, "magnetic_order": "none"}, "notes_on_the_results": {"notes": ["With 2% less and more volume (steps of 0.02 in ln V), and the shape and atoms relaxed, the pressure changes by +1.47 and −1.39 GPa, which is a bulk modulus of 71.3 GPa. Each 1% of volume changes a by 0.26% and c by 0.48%.", "The r²SCAN+rVV10 gap changes by −12 meV when squeezed and by +10 meV when stretched, so dE/d ln V is 0.54 eV and dE/dP is −7.6 meV per GPa.", "The least direct gap changes by −1 meV when squeezed and by −4 meV when stretched, so its dE/d ln V is −0.08 eV and its dE/dP is 1.1 meV per GPa. The two sides differ, so that slope is rough.", "A slope of under 1 eV in the volume is within the method's error, so even its sign is unsure."]}, "run_times": {"this_property": ["r²SCAN+rVV10 relaxation in a fixed cell, 5 runs (10 atoms, 196 k-points): from 7 s (1 step) to 27 s (5 steps) on 16 vCPUs, summing to 76 s.", "r²SCAN+rVV10 single point with band energies, 3 runs (10 atoms, 50 k-points, bands at 41 k-points): 24 to 31 s each on 4 vCPUs (Intel Xeon), summing to 84 s.", "Together these used 26 vCPU-minutes."]}}